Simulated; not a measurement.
{"reaction": "Al(NEtMe)3 + NH3 → Al(NH2)(NEtMe)2 + HNEtMe", "what": "Exchange of NEtMe in tris(ethylmethylamido)aluminium with NH3, in the gas", "ligands": {"NEtMe": "ethylmethylamido", "NH2": "amido"}, "about": "Each species is calculated as one uncharged molecule in vacuum, in its lowest form found, whatever its form in a real solid, liquid or vapour. Molecules are chosen to fill series, and some have never been made.", "series": ["Exchange of NEtMe in M(NEtMe)3 with NH3, in the gas", "Exchange of X in AlX3 with NH3, in the gas", "Exchange of NEtMe in Al(NEtMe)3 with a co-reactant, in the gas"], "method": {"program": "The DFT code, in Gaussian basis sets, with all electrons and scalar relativity (X2C).", "structures": "Shapes, conformers and spins were searched with the learned potential OrbMol-v2. The lowest few of each spin were then relaxed in PBE0-D3(BJ), which also gave the harmonic vibrations. That used x2c-TZVPPall on C and H, and the energies' basis on other atoms.", "energies": "Single points on those structures, each with a search for lower electronic states, in x2c-TZVPPall (quadruple zeta from K on) with added diffuse functions, and with no counterpoise correction. Open shells are unrestricted, and so is a singlet where that lowers it. Each species has the spin that is lowest in ωB97M-V, which is the main method. ωB97M(2) is a double hybrid.", "CCSD(T)": "On restricted Hartree–Fock orbitals, in x2c-TZVPPall, plus MP2's change on going to x2c-QZVPPall with added diffuse functions. Hf to Hg instead have cc-pwCVTZ-PP and cc-pwCVQZ-PP, with core potentials. The valence is correlated, with any shells just under it, and the rest is frozen. It isn't extrapolated to a complete basis.", "thermal_terms": "An ideal gas at 1 bar, of rigid rotors with PBE0-D3(BJ)'s unscaled harmonic vibrations. The entropy of modes under about 100 cm⁻¹ is damped by Grimme's formula. Only one conformer counts, so entropies and free energies of floppy molecules are rough. All the methods share these terms, and the spin–orbit shift.", "charges_and_bond_orders": "Intrinsic charges and spin populations come from the DFT code's own form of intrinsic atomic orbitals, and bond orders are Wiberg–Mayer indices in similar orbitals.", "spin_orbit_coupling": "Only degenerate radicals' first-order lowering is counted, from their PBE0 orbitals, or for a free atom from the DFT code's built-in PBE atom."}, "check_against_measurements": "This reaction counts as unchecked, as the check had too few cases like it. On 30 measured exchange enthalpies (nearly all the mean, per ligand, of replacing all of a centre's halides, methyls or hydrides with HF or water), ωB97M-V is off by a mean of 5 kJ/mol (11%), and passes the marks that were set beforehand.", "check_of_the_search": "Of 139 random reactions that were searched again, with 2.5 times the effort and other random starts, 0 of 263 species and 2 of 32 saddles came out over 4 kJ/mol lower. The largest fall in a barrier was 41 kJ/mol (13%). The reaction enthalpies moved by a mean of 0.1 kJ/mol (0.04%). That leaves out 1 whose repeat hadn't ended.", "products_less_reactants": {"enthalpy_at_298_K_kJ_per_mol": {"ωB97M-V": -5.5, "PBE0-D3(BJ)": -4.8, "r²SCAN-D4": -6.2, "ωB97M(2)": -5.3, "CCSD(T)": -4.4}, "agreement": "The 5 values agree on its sign. They span 2 kJ/mol, or 33% of ωB97M-V's.", "its_parts_kJ_per_mol": {"ωB97M-V electronic energy": -5.6, "spin–orbit shift": 0.0, "PBE0-D3(BJ) zero-point energy": 3.0, "heating to 298 K": -2.9}, "PBE0-D3(BJ)_entropy_at_298_K_J_per_mol_K": 42, "ωB97M-V_Gibbs_energy_at_1_bar_kJ_per_mol": {"298 K": -18, "500 K": -28, "700 K": -38}, "D3(BJ)_dispersion's_part_of_PBE0's_value_kJ_per_mol": 12.0}, "barrier": {"path": "One step, in the reactant's spin, in which one molecule of the co-reactant binds to the centre, and passes a hydrogen to the leaving ligand's donor atom. No other mechanism was searched, and one may be faster. Any complex of the two reactants isn't calculated here. Where a Lewis acid meets a base such as NH3 or H2O, the barrier from their complex can be higher by 100 kJ/mol or more.", "search": "It's the lowest found in 48 tries with the learned potential OrbMol-v2, refined in PBE0-D3(BJ). Only the potential's own saddle, which lies close by, was followed downhill to both sides.", "check_against_measurements": "This kind of step is unchecked, as the check had no such case. A check on 9 measured activation energies (of β-hydride elimination from alkyls of B, Al and Ga, and of the decay of SiH4, Si2H6 and GeH4) missed its marks, as only 5 gave a saddle in PBE0. With ωB97M-V added for such saddles, 9 of the same cases give one, and ωB97M-V is off by a mean of 10 kJ/mol (6.3%), and most on Si2H6, whose saddle lies under its products. Its changes between like molecules are 83% off, and too few are clear for a verdict.", "notes": ["The saddle lies below the separate reactants, which first bind to each other.", "In enthalpy the saddle lies below the separate products, so parting those takes more than this barrier."], "from_the_separate_reactants_to_the_saddle_without_tunnelling": {"enthalpy_at_298_K_kJ_per_mol": {"ωB97M-V": -32.3, "PBE0-D3(BJ)": -44.9, "r²SCAN-D4": -46.5, "ωB97M(2)": -28.1, "CCSD(T)": -28.3}, "agreement": "The 5 values agree on its sign. They span 18 kJ/mol, or 57% of ωB97M-V's.", "its_parts_kJ_per_mol": {"ωB97M-V electronic energy": -24.2, "spin–orbit shift": 0.0, "PBE0-D3(BJ) zero-point energy": -3.3, "heating to 298 K": -4.9}, "PBE0-D3(BJ)_entropy_at_298_K_J_per_mol_K": -162, "ωB97M-V_Gibbs_energy_at_1_bar_kJ_per_mol": {"298 K": 16, "500 K": 49, "700 K": 82}, "D3(BJ)_dispersion's_part_of_PBE0's_value_kJ_per_mol": -19.1}, "saddle_in_PBE0-D3(BJ)": {"imaginary_wavenumber_cm⁻¹": 1290, "breaking": [{"bond": "N–H", "length_Å": 1.267, "order": 0.47}, {"bond": "Al–N", "length_Å": 1.947, "order": 0.51}], "forming": [{"bond": "N–H", "length_Å": 1.363, "order": 0.37}, {"bond": "Al–N", "length_Å": 1.953, "order": 0.49}], "moving_hydrogen's_intrinsic_charge_e": 0.31, "centre's_intrinsic_charge_e": 1.17, "atoms_Å": "Al 0.000 0.000 0.000; C -0.497 -2.619 -2.460; C -1.199 -2.458 -1.122; N -1.443 -1.076 -0.742; C -2.510 -0.456 -1.504; H -0.332 -3.674 -2.686; H 0.473 -2.120 -2.437; H -1.083 -2.194 -3.277; H -0.585 -2.924 -0.346; H -2.152 -3.005 -1.137; H -2.684 0.560 -1.139; H -3.445 -1.022 -1.405; H -2.286 -0.375 -2.573; C 3.388 -1.399 -1.206; C 2.786 -0.486 -0.146; N 1.508 -0.913 0.374; C 1.593 -2.075 1.214; H 2.735 -1.455 -2.080; H 4.361 -1.026 -1.533; H 3.533 -2.414 -0.830; H 3.509 -0.384 0.681; H 2.668 0.515 -0.574; H 1.889 -2.989 0.677; H 0.628 -2.293 1.681; H 2.321 -1.938 2.029; C 0.871 2.716 1.255; C 0.757 2.774 -0.255; N 0.149 1.599 -0.822; C 0.064 1.698 -2.256; H -0.114 2.666 1.724; H 1.381 3.602 1.638; H 1.443 1.839 1.573; H 0.180 3.670 -0.537; H 1.765 2.932 -0.680; H 1.048 1.878 -2.720; H -0.592 2.523 -2.575; H -0.332 0.779 -2.693; N -1.219 -0.116 1.522; H -1.674 -0.827 0.578; H -1.801 0.674 1.761; H -0.941 -0.580 2.376"}}, "rates": {"method": "Transition-state theory for this one path, with no tunnelling or recrossing, for a free precursor molecule in 100 Pa of the co-reactant. It's capped where the step or its reverse would outrun the collisions of hard spheres 5 Å across. Where the two bind by over about 90 kJ/mol, most of the precursor can be held as their complex, and reacts more slowly than this. It's the forward rate alone, in the high-pressure limit, so a small molecule at a reactor's pressure can be far slower, and a surface far faster. The rates aren't checked against measurements, and an error of 10 kJ/mol changes one 8-fold at 300 °C. The methods share their entropies, whose error can be tenfold too, and isn't in the spread.", "200 °C": {"log10_of_the_rate_per_s": {"ωB97M-V": 5.0, "PBE0-D3(BJ)": 6.4, "r²SCAN-D4": 6.6, "ωB97M(2)": 4.6, "CCSD(T)": 4.6}, "spread_across_methods_in_powers_of_ten": 2.0, "in_ωB97M-V": {"set_by": "the saddle", "ΔH_kJ_per_mol": -32, "log10_of_the_prefactor_of_exp(−ΔH/RT)_per_s": 1.5}}, "300 °C": {"log10_of_the_rate_per_s": {"ωB97M-V": 4.5, "PBE0-D3(BJ)": 5.6, "r²SCAN-D4": 5.8, "ωB97M(2)": 4.1, "CCSD(T)": 4.1}, "spread_across_methods_in_powers_of_ten": 1.7, "in_ωB97M-V": {"set_by": "the saddle", "ΔH_kJ_per_mol": -31, "log10_of_the_prefactor_of_exp(−ΔH/RT)_per_s": 1.7}}, "400 °C": {"log10_of_the_rate_per_s": {"ωB97M-V": 4.1, "PBE0-D3(BJ)": 5.1, "r²SCAN-D4": 5.2, "ωB97M(2)": 3.8, "CCSD(T)": 3.8}, "spread_across_methods_in_powers_of_ten": 1.4, "in_ωB97M-V": {"set_by": "the saddle", "ΔH_kJ_per_mol": -30, "log10_of_the_prefactor_of_exp(−ΔH/RT)_per_s": 1.8}}}, "species": [{"species": "Al(NEtMe)3", "name": "tris(ethylmethylamido)aluminium", "formula": "C9H24AlN3", "spin": "singlet", "starts_relaxed": {"by the learned potential": 48, "by DFT, until clearly higher": 2}, "in_PBE0-D3(BJ)": {"bonds_to_the_centre": [{"ligand": "NEtMe", "count": 3, "distances_Å": {"Al–N": 1.78}, "bond_order": 0.85, "relaxed_force_constant_N_per_m": 369, "ligand's_intrinsic_charge_e": -0.39}], "angles_degrees": {"N–Al–N": [119, 120, 121]}, "centre's_charge_e": {"intrinsic": 1.17, "Bader": 2.43}, "dipole_moment_D": 0.04, "highest_filled_level_eV": -5.9, "orbital_gap_eV": 5.63, "zero_point_energy_kJ_per_mol": 873.5, "entropy_at_298_K_J_per_mol_K": 578, "strongest_harmonic_infrared_bands_[cm⁻¹,km/mol]": [[1044, 327], [1230, 206], [2961, 243], [2973, 302], [3121, 128]], "atoms_Å": "Al 0.000 0.000 0.000; C -3.598 -1.353 0.358; C -2.723 -0.556 -0.600; N -1.341 -0.981 -0.639; C -1.148 -2.278 -1.240; H -4.620 -0.969 0.355; H -3.210 -1.286 1.377; H -3.642 -2.408 0.084; H -2.758 0.497 -0.307; H -3.159 -0.610 -1.610; H -0.084 -2.503 -1.334; H -1.583 -2.317 -2.249; H -1.600 -3.095 -0.662; C 3.287 0.055 2.126; C 2.741 -0.226 0.734; N 1.418 -0.810 0.706; C 1.367 -2.152 1.233; H 3.401 -0.861 2.709; H 4.270 0.528 2.063; H 2.621 0.722 2.678; H 2.720 0.710 0.167; H 3.448 -0.885 0.205; H 2.064 -2.821 0.706; H 0.363 -2.567 1.122; H 1.616 -2.199 2.300; C 1.643 3.552 0.269; C 0.568 2.652 0.864; N -0.085 1.775 -0.083; C -0.887 2.471 -1.060; H 2.418 2.960 -0.222; H 2.114 4.151 1.051; H 1.230 4.242 -0.468; H 1.018 2.040 1.652; H -0.184 3.285 1.362; H -0.291 3.121 -1.712; H -1.651 3.103 -0.582; H -1.404 1.760 -1.707"}}, {"species": "NH3", "name": "ammonia", "formula": "H3N", "smiles": "N", "spin": "singlet"}, {"species": "Al(NH2)(NEtMe)2", "name": "amidobis(ethylmethylamido)aluminium", "formula": "C6H18AlN3", "spin": "singlet", "starts_relaxed": {"by the learned potential": 40, "by DFT, until clearly higher": 3}, "in_PBE0-D3(BJ)": {"bonds_to_the_centre": [{"ligand": "NH2", "count": 1, "distances_Å": {"Al–N": 1.773}, "bond_order": 0.9, "relaxed_force_constant_N_per_m": 380, "ligand's_intrinsic_charge_e": -0.42}, {"ligand": "NEtMe", "count": 2, "distances_Å": {"Al–N": 1.778}, "bond_order": 0.85, "relaxed_force_constant_N_per_m": 375, "ligand's_intrinsic_charge_e": -0.4}], "angles_degrees": {"N–Al–N": [119, 122]}, "centre's_charge_e": {"intrinsic": 1.22, "Bader": 2.44}, "dipole_moment_D": 0.32, "highest_filled_level_eV": -5.86, "orbital_gap_eV": 5.49, "zero_point_energy_kJ_per_mol": 649.3, "entropy_at_298_K_J_per_mol_K": 504, "strongest_harmonic_infrared_bands_[cm⁻¹,km/mol]": [[1046, 218], [1227, 174], [2966, 163], [2976, 198], [3122, 137]], "atoms_Å": "Al 0.000 0.000 0.000; N 0.927 0.668 -1.356; H 0.574 0.809 -2.287; H 1.887 0.963 -1.309; C -3.537 -0.291 1.640; C -2.596 -0.975 0.658; N -1.772 -0.073 -0.116; C -2.514 0.700 -1.084; H -4.251 0.357 1.130; H -2.978 0.322 2.350; H -4.109 -1.032 2.204; H -3.192 -1.604 -0.022; H -1.946 -1.661 1.208; H -3.076 0.053 -1.772; H -3.235 1.385 -0.620; H -1.839 1.314 -1.684; C 2.540 -2.431 1.592; C 2.265 -0.946 1.402; N 0.864 -0.587 1.439; C 0.272 -0.716 2.748; H 2.043 -3.015 0.815; H 2.184 -2.786 2.561; H 3.612 -2.634 1.541; H 2.683 -0.636 0.440; H 2.812 -0.380 2.172; H 0.860 -0.175 3.503; H -0.734 -0.294 2.760; H 0.190 -1.757 3.087"}}, {"species": "HNEtMe", "name": "ethylmethylamine", "formula": "C3H9N", "smiles": "CCNC", "spin": "singlet"}], "run_times": ["search over shapes, conformers and spins, with the learned potential OrbMol-v2, 4 runs (4 to 37 atoms): 11 to 404 s each on 4 vCPUs (AMD EPYC).", "PBE0-D3(BJ) relaxations and vibrations, in the DFT code, 2 runs (28 to 37 atoms): 190 to 279 s each on 16 vCPUs (AMD EPYC).", "single points in four functionals, with PBE0's charges and bond orders, in the DFT code, 3 runs (28 to 41 atoms): 98 to 275 s each on 16 vCPUs (AMD EPYC).", "PBE0-D3(BJ) relaxations and vibrations, in the DFT code, 2 runs (4 to 13 atoms): 7 to 25 s each on 4 vCPUs (AMD EPYC).", "single points in four functionals, with PBE0's charges and bond orders, in the DFT code, 2 runs (4 to 13 atoms): 15 to 39 s each on 4 vCPUs (AMD EPYC).", "CCSD(T) in a triple-zeta basis, and MP2 in a quadruple-zeta one, in the DFT code, 3 runs (28 to 41 atoms): 29 to 89 s each on one H200.", "CCSD(T) in a triple-zeta basis, and MP2 in a quadruple-zeta one, in the DFT code (4 atoms): 3 s on 4 vCPUs (AMD EPYC).", "CCSD(T) in a triple-zeta basis, and MP2 in a quadruple-zeta one, in the DFT code (13 atoms): 26 s on 8 vCPUs (AMD EPYC).", "search for the saddle point, with the learned potential OrbMol-v2 (41 atoms): 1,510 s on 4 vCPUs (Intel Xeon).", "PBE0-D3(BJ) saddle search and vibrations, in the DFT code (41 atoms): 355 s on 16 vCPUs (AMD EPYC)."]}